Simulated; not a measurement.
{"material": "A free film of monoclinic (P2₁/c) Hf0.5Zr0.5O2 with (001) faces, 6 layers of cations thick, at its crystal's own lattice, with 1 × (NH3 taken up) on each face of the cell", "series": ["A free film of monoclinic (P2₁/c) Hf0.5Zr0.5O2 with (001) faces, 6 layers of cations thick, at its crystal's own lattice, with both faces ended alike. What changes is the ending.", "A free film of a compound in the phase monoclinic (P2₁/c) with (001) faces, 6 layers of cations thick, at its crystal's own lattice, with 1 × (NH3 taken up) on each face of the cell. What changes is the compound.", "A free film of monoclinic (P2₁/c) Hf0.5Zr0.5O2 with (001) faces, 6 layers of cations thick, at its crystal's own lattice, with n × (NH3 taken up) on each face of the cell. What changes is the number n.", "A free film of Hf0.5Zr0.5O2 with faces that come from the fluorite cube's {100}, 6 layers of cations thick, at its crystal's own lattice, with 1 × (NH3 taken up) on each face of the cell. What changes is the phase and its face."], "method": "Plane-wave PAW DFT in VASP 6.6.1, with static nuclei and a 600 eV cutoff, on a neutral periodic film of Hf6Zr6O24H6N2 with 14 Å of vacuum and a dipole correction. It was cut from the crystal's r²SCAN+rVV10 structure (indexed on a cell of 5.109, 5.208 and 5.269 Å at 90.0°, 99.2° and 90.0°), with a face of 5.109 × 5.208 Å at 90.0°. Hf and Zr fill alternate planes, which cross the film. Energies are on a 2×2 k-mesh that is shifted off Γ. Levels are on a 2×2 one with Γ, which can miss a band's edge, and so are HSE06's energies, as differences from r²SCAN+rVV10's. One-shot HSE06 is HSE06's energy and levels on r²SCAN+rVV10's orbitals, without self-consistency. There is no vibrational energy, substrate or electrode. The learned potential PET-MAD, with an electrostatic term of ours, relaxed 966 arrangements of a face on 1 cut of the crystal, with the inside held, and then 48 whole films. It also relaxed 2 starts made from the forms that like films take at another thickness or strain, in a smaller cell or in a like compound, or from its own with Hf and Zr exchanged. With steps from PET-MAD, r²SCAN+rVV10 relaxed 4 structures, and this is the lowest that keeps the phase. The others ended +0.01, +0.03 and +0.07 eV from it. No larger cell was searched, and no other phase unless this film or a like one fell into it. Every atom was free, with no symmetry. The other functionals' values are single points on that structure and on its crystal's. By our own marks, a film keeps its phase if at most a twentieth of its middle layers' bonds break, as few are new, and as vectors they lie within 0.42 Å of the crystal's on average. A bond that moves by over 1.2 Å counts as broken.", "known_errors": ["r²SCAN+rVV10's adsorption energies of water, with no vibrations, against 10 heats measured on oxides' powders: 39% off on average (our mark is 25%), and 10 are too large in size; the changes between them are 59% off (mark 50%), and 26 of 33 go the right way. This missed our marks.", "r²SCAN+rVV10's adsorption energies of water and ammonia, with no vibrations, against 6 from thermal desorption off single faces of TiO2 and MgO: 24% off on average (our mark is 25%), and 5 are too large in size; the changes between them are 40% off (mark 50%), and 6 of 6 go the right way. This met our marks.", "r²SCAN+rVV10's surface energies with water, against 7 measured on powders: 62% off on average (our mark is 25%), and 0 are too large in size; the changes between them are 92% off (mark 50%), and 13 of 17 go the right way. This missed our marks.", "The crystals' ionisation energies in HSE06, one-shot or self-consistent, against 9 from photoemission on oxides and GaN: 7% off on average (our mark is 10%), and 3 are too large in size; the changes between them are 71% off (mark 50%), and 24 of 27 go the right way. This missed our marks.", "A search with twice the effort, from another seed, found a lower form, by over 0.02 J/m², in 3 of 34 films with an ending or moved ions that keep their phase. The largest gain was 0.09 J/m², or 8% of their mean surface energy.", "The records give the forms so found, but a film with no such start may have missed as much.", "With hydrogen on the faces, the levels depend on which of several nearly tied arrangements is lowest. In 33 of our first 94 watered films with several forms, those within 0.1 eV of each other differed by over 0.5 eV in the vacuum's step, and by up to 1.9 eV, or 30% of an ionisation energy.", "In PBEsol, Quantum ESPRESSO's energies for each area differ from VASP's by 1.1% on average, in 82 of our bare films.", "On average over the 306 of our bare Hf0.5Zr0.5O2 films that had both, one-shot HSE06 differs from self-consistent HSE06 by 0.2% in the energy for each area, +0.05 eV (+0.6%) in the ionisation energy and +0.13 eV (+2.4%) in the gap."], "thickness_at_the_crystal's_density_nm": 1.56, "r²SCAN+rVV10_phase": "Of the 42 bonds that its middle has as cut, it has broken 0, and it has made 0 new. As vectors they lie 0.03 Å from the crystal's. The coordination there is 6.7. So it keeps its phase.", "energies": {"about": "The film's energy over that of its crystal and the gases, for the area of its two faces, so it's their mean. The cell takes up 2 NH3, as free molecules at 0 K.", "surface_energy_J_per_m2": {"r²SCAN+rVV10": 0.958, "r²SCAN": 0.837, "PBEsol": 0.728, "LDA": 0.685, "one-shot HSE06": 0.805, "HSE06": 0.801, "spread_as_percent_of_the_main_value": 28}, "the_compound's_usual_phase": "monoclinic (P2₁/c)", "the_film's_energy_over_that_phase's_crystal_and_the_gases_meV_per_cation": {"r²SCAN+rVV10": 265.6, "r²SCAN": 231.9, "PBEsol": 201.5, "LDA": 189.8, "one-shot HSE06": 222.8, "HSE06": 221.7}, "its_own_crystal's_part_of_that_meV_per_cation": {"r²SCAN+rVV10": 0.4, "r²SCAN": 0.3, "PBEsol": 0.1, "LDA": 0.3, "one-shot HSE06": 0.1, "HSE06": 0.1}, "coverage": "3.76 × (NH3 taken up) per nm²", "energy_of_the_change_from_the_bare_film_eV": {"for": "each (NH3 taken up)", "r²SCAN+rVV10": -1.604, "r²SCAN": -1.383, "PBEsol": -1.48, "LDA": -2.027, "one-shot HSE06": -1.226, "HSE06": -1.229, "methods_agree_on_the_sign": "yes"}}, "r²SCAN+rVV10_stress": {"about": "The film's stress beyond its crystal's, as the mean of its two faces. It's positive where a face would shrink, and x is along the cell's first axis.", "surface_stress_N_per_m": {"xx": -0.02, "yy": 0.5, "xy": 0.58}}, "levels_eV": {"the_top's_vacuum_over_the_bottom's": {"r²SCAN+rVV10": 0.15, "r²SCAN": 0.15, "PBEsol": 0.14, "LDA": 0.14, "HSE06": 0.15}, "about_the_edges": "Against the vacuum beside each face. The film's own edges are its last filled and first empty levels, wherever in the film they lie. The crystal's edges are those of the bulk, placed by the mean potential at the middle layers' cations, so they leave out surface states and confinement.", "the_film's_own_edges": {"r²SCAN+rVV10": {"top": {"ionisation_energy": 6.02, "electron_affinity": 2.21}, "bottom": {"ionisation_energy": 5.86, "electron_affinity": 2.05}, "gap": 3.81}, "one-shot HSE06": {"top": {"ionisation_energy": 6.73, "electron_affinity": 1.75}, "bottom": {"ionisation_energy": 6.57, "electron_affinity": 1.6}, "gap": 4.97}, "HSE06": {"top": {"ionisation_energy": 6.7, "electron_affinity": 1.82}, "bottom": {"ionisation_energy": 6.55, "electron_affinity": 1.66}, "gap": 4.89}}, "the_crystal's_edges": {"r²SCAN+rVV10": {"top": {"ionisation_energy": 6.58, "electron_affinity": 2.26}, "bottom": {"ionisation_energy": 6.43, "electron_affinity": 2.11}, "gap": 4.32}, "one-shot HSE06": {"top": {"ionisation_energy": 7.32, "electron_affinity": 1.81}, "bottom": {"ionisation_energy": 7.16, "electron_affinity": 1.66}, "gap": 5.51}, "HSE06": {"top": {"ionisation_energy": 7.29, "electron_affinity": 1.88}, "bottom": {"ionisation_energy": 7.13, "electron_affinity": 1.72}, "gap": 5.41}}, "change_in_the_crystal's_ionisation_energy_from_the_bare_film_as_the_faces'_mean": {"r²SCAN+rVV10": -1.17, "one-shot HSE06": -1.17, "HSE06": -1.17, "methods_agree_on_the_sign": "yes"}}, "r²SCAN+rVV10_structure": {"about": "Coordinations are Hoppe's effective ones, with their weighted bond lengths. An anion's charge is Bader's, with its hydrogens'. A face's anions are those down to 1.2 Å under its outer layer of cations.", "space_group_within_0.05_A": "P1", "its_cut_leaves_two_like_faces": true, "the_crystal": {"coordination": 6.7, "bond_A": 2.134, "bader_charge_e": 2.66, "anions": ["4 O on 3 cations at 2.09 Å, -1.31 e", "4 O on 4 cations at 2.20 Å, -1.36 e"]}, "layers_of_cations_from_the_top": {"coordination": [6.2, 6.6, 6.7, 6.7, 6.6, 6.2], "bond_A": [2.13, 2.131, 2.134, 2.134, 2.131, 2.13], "bader_charge_e": [2.62, 2.66, 2.66, 2.66, 2.66, 2.61]}, "spacings_between_them_A": [2.613, 2.608, 2.611, 2.609, 2.612], "their_changes_from_the_crystal's_percent": [0.5, 0.3, 0.4, 0.3, 0.4], "each_face's_anions_and_any_foreign_ones_inside": {"top": ["1 NH2 on 2 cations at 2.26 Å, -0.58 e", "1 O on 2 cations at 2.01 Å, -1.26 e", "1 O on 3 cations at 2.12 Å, -1.33 e", "1 OH on 2 cations at 2.16 Å, -0.71 e"], "bottom": ["1 NH2 on 2 cations at 2.26 Å, -0.58 e", "1 O on 2 cations at 2.01 Å, -1.26 e", "1 O on 3 cations at 2.12 Å, -1.32 e", "1 OH on 2 cations at 2.16 Å, -0.71 e"]}, "cell_A": [[5.109, 0.0, 0.0], [0.0, 5.208, 0.0], [0.0, 0.0, 31.6]], "fractional_positions": {"H": "0.3277 0.2066 0.7783; 0.5621 0.3948 0.7623; 0.0716 0.0001 0.7343; 0.1100 0.9967 0.2660; 0.6201 0.6019 0.2372; 0.8489 0.7984 0.2217", "N": "0.4299 0.2626 0.7524; 0.7474 0.7379 0.2474", "O": "0.2992 0.7593 0.7396; 0.9516 0.1384 0.7247; 0.8194 0.6407 0.6962; 0.4675 0.2333 0.6680; 0.3736 0.7467 0.6595; 0.0216 0.3293 0.6406; 0.9059 0.8352 0.6102; 0.5531 0.2547 0.5860; 0.4559 0.7379 0.5785; 0.1039 0.1599 0.5569; 0.9911 0.6550 0.5269; 0.6355 0.2356 0.5036; 0.5384 0.7522 0.4963; 0.1887 0.3301 0.4740; 0.0761 0.8329 0.4439; 0.7180 0.2527 0.4216; 0.6206 0.7358 0.4140; 0.2742 0.1581 0.3906; 0.1580 0.6569 0.3600; 0.8003 0.2414 0.3406; 0.7059 0.7544 0.3319; 0.3622 0.3477 0.3046; 0.2318 0.8602 0.2758; 0.8771 0.2330 0.2606", "Zr": "0.5815 0.9523 0.7107; 0.6873 0.5315 0.6310; 0.7638 0.9524 0.5482; 0.8482 0.5346 0.4656; 0.9347 0.9510 0.3833; 0.0052 0.5255 0.2970", "Hf": "0.1754 0.4638 0.7026; 0.2471 0.0382 0.6169; 0.3327 0.4538 0.5347; 0.4172 0.0369 0.4520; 0.4942 0.4580 0.3692; 0.5971 0.0363 0.2901"}}, "run_times": ["a search of the faces with the learned potential PET-MAD, 5 runs (36 to 44 atoms): 219 to 425 s each on 16 vCPUs (AMD EPYC, Intel Xeon).", "relaxations with the learned potential PET-MAD, 3 runs (36 to 44 atoms): 25 to 45 s each on 8 vCPUs (AMD EPYC, Intel Xeon).", "a film's PBEsol single point in Quantum ESPRESSO (36 atoms): 506 s on 16 vCPUs (AMD EPYC).", "a crystal's PBEsol single point in Quantum ESPRESSO (12 atoms): 38 s on 8 vCPUs (AMD EPYC)."]}